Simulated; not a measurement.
{"formula": "ZrPdAu4", "space_group": "C2/m", "property": "relaxed structure and formation energy", "method": {"name": "r²SCAN", "program": "our DFT code", "known_error": "On alloys and other crystals with few anions or none in our tests, it missed measured formation enthalpies by 0.05 eV per atom and volumes by 1.5% on average. Its competing phases and elements may have used any of our builds. Put on one zero, their energies agreed within 0.13 meV per atom in nine of ten, but about one magnetic run in fifty ended in another state."}, "notes": ["A learned potential took the relaxation's first steps, and DFT finished it. No distortion of lower symmetry was looked for, except any that an order of spins or orbitals brings, so the crystal may be unstable against one.", "The values with spin–orbit coupling rest on a further run, with no atom moved. All the others leave it out. In our tests on six compounds, our DFT code and VASP differed by 0.01 eV per atom on average in the coupling's effect on the formation energy.", "The hull is built from a list of measured and predicted phases of these elements, in the same method. Most of those were relaxed by a learned potential and then loosely by DFT, which in a few left the potential's cell as it was.", "In our tests the cohesive energies of 22 transition metals missed by 0.4 eV per atom on average, and a compound carries its elements' errors in proportion.", "The states at the Fermi level are averaged over about 0.1 eV.", "A label such as Au1 counts that element's sites, in the structure's order.", "The formation energy is relative to ω-Zr (lower in r²SCAN than its usual form), fcc Pd (ferromagnetic in r²SCAN, unlike the real metal; the moments lower that metal by about 10 meV per Pd atom) and fcc Au.", "Our list of phases has no other structure of this formula, so none was compared."], "values": {"formation_energy_eV_per_atom": -0.409, "energy_above_hull_meV_per_atom": 48, "cohesive_energy_eV_per_atom": 4.32, "band_gap_eV": 0.0, "states_at_fermi_level_per_eV_per_atom": 0.3, "unenhanced_sommerfeld_coefficient_mJ_per_K2_per_mol_of_atoms": 0.72, "density_g_per_cm3": 15.64, "volume_Å3_per_atom": 17.44, "magnetic_order": "none", "formation_energy_with_spin_orbit_eV_per_atom": -0.429, "band_gap_with_spin_orbit_eV": 0.0, "states_at_fermi_level_with_spin_orbit_per_eV_per_atom": 0.32, "dimensions_of_bonding": 3, "is_polar": false, "nearest_neighbours_Å": {"Au–Au": 2.82, "Zr–Pd": 2.82}, "neighbours": {"Zr": "2 Pd at 2.82 Å and 10 Au (4 at 2.92 and 6 at 2.93 Å) [cuboctahedron]", "Pd": "2 Zr at 2.82 Å and 10 Au (4 at 2.92, 4 at 2.93 and 2 at 2.94 Å) [cuboctahedron]", "Au1": "7 Au (2 at 2.82, 1 at 2.89 and 4 at 2.95 Å), 2 Pd at 2.93 Å and 3 Zr at 2.93 Å [cuboctahedron]", "Au2": "7 Au at 2.82 to 2.96 Å, 2 Zr at 2.92 Å and 3 Pd (2 at 2.92 and 1 at 2.94 Å) [cuboctahedron]"}, "lowest_mixture_of_other_formulas": [{"formula": "ZrAu4", "space_group": "Pnma", "share_of_atoms": 0.556, "formation_energy_eV_per_atom": -0.464, "structure_is_from": "the Materials Project"}, {"formula": "ZrPd3Au4", "space_group": "Immm", "share_of_atoms": 0.444, "formation_energy_eV_per_atom": -0.449, "structure_is_from": "OQMD"}], "energy_above_that_mixture_meV_per_atom": 48}, "structure": {"cell": {"a": 5.09, "b": 8.756, "c": 5.087, "beta": 112.61}, "sites": [["Zr", "2a", 0, 0, 0], ["Pd", "2d", 0, 0.5, 0.5], ["Au", "4g", 0, 0.3348, 0], ["Au", "4h", 0, 0.1639, 0.5]], "relaxed_in": "r²SCAN", "before_relaxation": {"source": "a calculated one from the Alexandria database", "space_group": "C2/m", "cell": {"a": 5.143, "b": 8.805, "c": 5.135, "beta": 112.46}, "sites": [["Zr", "2a", 0, 0, 0], ["Pd", "2d", 0, 0.5, 0.5], ["Au", "4g", 0, 0.3347, 0], ["Au", "4h", 0, 0.1644, 0.5]]}}, "notes_on_the_results": {"notes": ["No lower state came from starting with parallel or opposed spins."]}, "run_times": {"relaxation_and_ground_state": ["The learned potential PET-MAD, first guess at the structure, which DFT may not use (6 atoms): 12 s on 4 vCPUs (AMD EPYC).", "Our DFT code, r²SCAN single point, 7 runs (6 atoms): from 10 s (100 k-points, spin-polarised) to 25 s (900 k-points) on 4 vCPUs (AMD EPYC), summing to 1.7 min.", "Our DFT code, r²SCAN single point, 4 runs (12 atoms, spin-polarised, light settings): from 7 s (144 k-points) to 18 s (160 k-points) on 16 vCPUs (AMD EPYC), summing to 48 s.", "Our DFT code, r²SCAN relaxation, 2 runs (6 atoms): 15 s (448 k-points, 7 steps) and 15 s (900 k-points, 4 steps) on 16 vCPUs (AMD EPYC).", "Our DFT code, r²SCAN single point with band energies (6 atoms, 8×8×8 k-mesh, bands at 631 k-points): 12 s on 16 vCPUs (AMD EPYC).", "Our DFT code, r²SCAN single point with density of states (6 atoms, 192 k-points, 1,536-point k-mesh for the density of states): 13 s on 16 vCPUs (AMD EPYC).", "Our DFT code, r²SCAN+SOC single point with density of states (6 atoms, 192 k-points, 1,536-point k-mesh for the density of states): 17 s on 16 vCPUs (AMD EPYC).", "Together these used 40 vCPU-minutes."]}}